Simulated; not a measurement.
{"formula": "CaAg2US4", "space_group": "Cm", "property": "refractive index and optical absorption", "method": {"name": "r²SCAN by independent particles, moved to HSE06's gap, without excitons, local fields, phonons or spin–orbit coupling", "program": "dft", "known_error": "We have no test on magnets, and in our tests on 54 other crystals with direct gaps over 1.2 eV, it missed the refractive index measured below the gap by 3% on average."}, "notes": ["Spin–orbit coupling, which is left out, splits a partly filled f shell, and may change the gap and this spectrum markedly.", "The onsets share the error of HSE06's gap. We have no test on such magnets, and in our tests on four magnetic dioxides of actinides HSE06 missed the measured gap by 0.3 eV on average.", "Coordinates of k are in the reciprocal axes of the conventional cell.", "The remaining notes are on the crystal's structure and ground state.", "A partly filled 5f shell has several states in r²SCAN, and a calculation can end in one that is up to 0.1 eV per atom above the lowest, with another gap and another ranking of the magnetic orders. An order of the 5f electrons can distort a crystal far more here than it really does: in our tests it strained a cubic one by 3.5%.", "The ground state's moments on uranium are the spins alone, without the orbital moments that spin–orbit coupling brings. The real moments on uranium, and their order, may be quite different, or they may vanish.", "r²SCAN puts the filled 5f levels of uranium too high and the empty ones too low, so the real gap may be much wider than r²SCAN's.", "The ground state's two gaps alone don't show whether spin–orbit coupling has inverted the bands.", "With spin–orbit coupling a gap in r²SCAN is usually too narrow, unless the bands are inverted, so it needn't be nearer the real one than the gap without.", "r²SCAN can choose the wrong magnetic order, or give one to a crystal that really has none."], "caution": "Some of these results are doubtful; see the notes after them.", "values": {"refractive_index_at_long_wavelengths": 2.65, "electronic_permittivity": 7.02, "refractive_index_at_589_nm": 2.73, "refractive_index_at_589_nm_by_polarisation": {"at 10° from c": 2.56, "at 35° from a": 2.69, "along b": 2.93}, "birefringence_at_long_wavelengths": 0.132, "birefringence_at_589_nm": 0.371, "abbe_number": null, "onset_of_direct_absorption_at_1_per_μm_eV": 1.68, "onset_above_band_gap_eV": 0.01, "onset_of_direct_absorption_at_10_per_μm_eV": 1.88, "direct_absorption_at_589_nm_per_μm": 8.7, "efficiency_of_an_ideal_solar_cell_0.5_μm_thick_by_direct_absorption_percent": 29.1}, "structure": {"cell": {"a": 13.128, "b": 5.477, "c": 10.954, "beta": 115}, "sites": [["Ag", "2a", 0, 0, 0], ["Ag", "2a", 0.062, 0, 0.5216], ["Ag", "2a", 0.2368, 0, 0.8751], ["Ag", "2a", 0.316, 0, 0.4063], ["Ca", "2a", 0.5288, 0, 0.7664], ["Ca", "2a", 0.5304, 0, 0.2625], ["U", "2a", 0.7785, 0, 0.638], ["U", "2a", 0.7805, 0, 0.1419], ["S", "2a", 0.0034, 0, 0.2507], ["S", "2a", 0.0055, 0, 0.7519], ["S", "2a", 0.2915, 0, 0.6472], ["S", "2a", 0.2929, 0, 0.1464], ["S", "2a", 0.5519, 0, 0.5261], ["S", "2a", 0.5581, 0, 0.0287], ["S", "2a", 0.7681, 0, 0.387], ["S", "2a", 0.7679, 0, 0.8821]], "relaxed_in": "r²SCAN", "starting_structure": "a calculated one from the Alexandria database"}, "ground_state": {"method": "r²SCAN", "program": "dft", "energy_above_hull_meV_per_atom": 26, "magnetic_order": "ferromagnetic", "kind_of_order_is_decided_in_this_method": false}, "notes_on_the_results": {"notes": ["Every transition is moved up by 0.99 eV, which makes the least direct gap 1.67 eV, as in HSE06. That is also its band gap, to within 0.02 eV.", "The transition across r²SCAN's least direct gap, at the zone-boundary point k = (0.5, 0.5, 0), is forbidden or nearly so: its Kane energy 2|p|²/m is under 0.01 eV. The first transition at that point whose mean Kane energy is 1 eV or more lies 1.06 eV higher.", "The polarisations' onsets lie close together: their spread, from where one reaches 1 per μm to where all do, is 0.03 eV.", "Up to 9 eV, the mean ε₂, smoothed by 0.1 eV, has peaks of 2.7 at 1.9 eV, 8.3 at 5.6 eV and 7.5 at 7.8 eV.", "Light of 589 nm lies above the direct gap, so the index there is the real part of a complex one, which we haven't tested and which can change fast with the wavelength. The mean index doesn't rise from 656 nm to 486, where it is 3.04 and 2.88, so it has no Abbe number.", "Sunlight (AM1.5G) offers 23.6 mA/cm² above the band gap of 1.66 eV, of which a film 500 nm thick on a mirror, with no reflection at its front, absorbs 23.1. With only the radiative loss of a perfect absorber with that gap, a film's efficiency would be 29.1%. That is as uncertain as the absorption near the edge.", "The shift exceeds the gap that it corrects, so the strength of the absorption near the edge is uncertain. Where that absorption is strong, the index is uncertain too, even at long wavelengths. In a magnet one shift for all transitions is crude, and those within an ion's own shell, which colour many such crystals, are missing. With uranium, spin–orbit coupling could lower the edge by anything from almost nothing to about 1.2 eV, and no value from this spectrum is corrected for that. If p, d or f levels of uranium form a band edge, spin–orbit coupling mixes them, which can brighten a weak or forbidden transition, though not one that parity forbids. r²SCAN misplaces the f levels of uranium, so the transitions from or to them are unreliable.", "The remaining notes are on the crystal's structure and ground state.", "The crystal's relaxation began in space group I-4m2 with 8 atoms in the primitive cell, and didn't keep that symmetry."]}, "run_times": {"this_property": ["HSE06 single point with band energies, 2 runs (16 atoms, 24 k-points, bands at 7 k-points, spin-polarised): 20 to 32 min each on 16 vCPUs (Intel Xeon).", "PBEsol+U single point, 2 runs (16 atoms, 12 k-points, spin-polarised): 87 s to 7.3 min each on 4 vCPUs (Intel Xeon).", "PBEsol+U search for the lowest filling of the orbitals (16 atoms, 12 k-points, spin-polarised, light settings): 14 min on 4 vCPUs (Intel Xeon).", "r²SCAN single point with independent-particle optics, 2 runs (16 atoms, 108 k-points, spin-polarised): 17 min (1 k-point for the optics, 58 empty bands) and 37 min (101 empty bands, k·p interpolation between the k-points) on 16 vCPUs (Intel Xeon).", "Together these used 30 vCPU-hours."]}}